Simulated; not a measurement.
{"formula": "TcPoF6", "space_group": "C2/m", "property": "refractive index and optical absorption", "method": {"name": "r²SCAN+rVV10 by independent particles, moved to HSE06's gap, without excitons, local fields, phonons or spin–orbit coupling", "program": "dft", "known_error": "We have no test on magnets, and in our tests on 54 other crystals with direct gaps over 1.2 eV, it missed the refractive index measured below the gap by 3% on average."}, "notes": ["Spin–orbit coupling, which is left out, may change the gap and this spectrum.", "The onsets share the error of HSE06's gap. In our one test on a magnet of a 4d or 5d metal HSE06's gap was about 2 eV wider than the measured one, and in 44 magnetic insulators of 3d metals it missed by 0.7 eV on average.", "The remaining notes are on the crystal's structure and ground state.", "Nearly all the compounds of Po from which the hull is built are copies of like elements' compounds, so a missing competing phase is likelier than usual.", "Without a U, the gap in r²SCAN+rVV10 of a compound with moments on an open d shell can be several times too narrow.", "r²SCAN+rVV10 can choose the wrong magnetic order, or give one to a crystal that really has none."], "caution": "The crystal's structure or ground state is in some doubt; see the notes after the results.", "structure": {"cell": {"a": 9.335, "b": 5.697, "c": 4.959, "beta": 109.62}, "sites": [["Tc", "2a", 0, 0, 0], ["Po", "2d", 0, 0.5, 0.5], ["F", "4i", 0.1398, 0, 0.797], ["F", "8j", 0.1067, 0.2492, 0.2659]], "relaxed_in": "r²SCAN+rVV10", "starting_structure": "a guess, made by putting other elements into another crystal's structure, with its cell estimated from like compounds, by learned potentials and a fit to DFT's volumes"}, "values": {"refractive_index_at_long_wavelengths": 1.87, "electronic_permittivity": 3.51, "refractive_index_at_589_nm": 2.18, "refractive_index_at_589_nm_by_polarisation": {"at 31° from a": 1.85, "at 11° from c": 2.25, "along b": 2.41}, "birefringence_at_long_wavelengths": 0.254, "birefringence_at_589_nm": 0.564, "abbe_number": null, "onset_of_direct_absorption_at_1_per_μm_eV": 2.04, "onset_above_band_gap_eV": 0.13, "onset_of_direct_absorption_at_10_per_μm_eV": 3.35, "direct_absorption_at_589_nm_per_μm": 3.7, "efficiency_of_an_ideal_solar_cell_0.5_μm_thick_by_direct_absorption_percent": 19.1}, "ground_state": {"method": "r²SCAN+rVV10", "program": "dft", "energy_above_hull_meV_per_atom": 130, "magnetic_order": "antiferromagnetic"}, "notes_on_the_results": {"notes": ["Every transition is moved up by 0.89 eV, which makes the least direct gap 2.00 eV, as in HSE06. The band gap in HSE06 is 1.92 eV, and without phonons nothing is absorbed between the two.", "The transition across r²SCAN+rVV10's least direct gap is forbidden or nearly so: its Kane energy 2|p|²/m is under 0.01 eV. No transition at that point up to 3.0 eV higher has a mean Kane energy of 1 eV.", "Some polarisation reaches 1 per μm at 2.03 eV, and at 2.13 eV all of them do, a spread of 0.10 eV. The first polarisation lies at 15° from c and the last at 30° from a, 86° apart.", "Up to 9 eV, the mean ε₂, smoothed by 0.1 eV, has 5 peaks, of which the lowest in energy and the most prominent are 1.1 at 2.3 eV, 1.8 at 3.5 eV, 1.4 at 4.5 eV and 3.0 at 6.5 eV.", "Light of 589 nm lies above the direct gap, so the index there is the real part of a complex one, which we haven't tested and which can change fast with the wavelength. The mean index doesn't rise from 656 nm to 486, where it is 2.02 and 1.86, so it has no Abbe number.", "Sunlight (AM1.5G) offers 16.5 mA/cm² above the band gap of 1.92 eV, of which a film 500 nm thick on a mirror, with no reflection at its front, absorbs 12.9 by direct transitions. With only the radiative loss of a perfect absorber with that gap, a film's efficiency would be 19.1%.", "In a magnet one shift for all transitions is crude, and those within an ion's own shell, which colour many such crystals, are missing. Local fields would lower the index and the absorption most for light polarised perpendicular to its layers. In our tests on four layered semiconductors, that index less the one within the layers was 0.2 to 0.6 too high, so a large birefringence may be half the real one, and a small one many times too small or of the wrong sign. With Po, spin–orbit coupling could lower the edge by anything from almost nothing to about 1.2 eV, and no value from this spectrum is corrected for that. If p, d or f levels of Po form a band edge, spin–orbit coupling mixes them, which can brighten a weak or forbidden transition, though not one that parity forbids, and can shrink the spread between polarisations.", "The remaining notes are on the crystal's structure and ground state.", "The crystal's relaxation moved far from the starting structure."]}, "run_times": {"this_property": ["HSE06 single point with band energies (16 atoms, 36 k-points, bands at 4 k-points, spin-polarised): 44 s on 16 vCPUs (AMD EPYC).", "r²SCAN+rVV10 single point with independent-particle optics, 2 runs (16 atoms, 192 k-points, spin-polarised): 49 s (1 k-point for the optics, 32 empty bands) and 14 min (62 empty bands, k·p interpolation between the k-points) on 16 vCPUs (Intel Xeon).", "Together these used 4.2 vCPU-hours."]}}